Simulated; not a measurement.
{"formula": "KBr", "space_group": "Fm-3m", "property": "relaxed structure and ground state", "method": {"name": "SCAN", "program": "VASP 6.6.1", "in_general": "The crystal is relaxed with density functional theory in VASP, a plane-wave PAW code, using SCAN, a meta-GGA functional, with spin. DFT starts from a learned potential's guess (PET-MAD or PET-OMat) where that lies near the starting structure, and from the starting structure too where the guess goes far. A few collinear magnetic orders are tried wherever a moment survives, and the relaxation keeps the starting symmetry unless such an order lowers it. All this is at 0 K, for perfectly ordered crystals, without zero-point energy, spin–orbit coupling, a Hubbard U or long-range dispersion forces. VASP gives the energies, forces and stresses, and our own optimiser moves the atoms and the cell, with the stress corrected for the finite cutoff."}, "structure": {"cell": {"a": 6.566}, "sites": [["K", "4a", 0, 0, 0], ["Br", "4b", 0.5, 0.5, 0.5]], "relaxed_in": "SCAN", "starting_structure": "a measured one from the Crystallography Open Database", "before_relaxation": {"space_group": "Fm-3m", "cell": {"a": 6.585}, "sites": [["K", "4a", 0, 0, 0], ["Br", "4b", 0.5, 0.5, 0.5]]}}, "values": {"volume_Å3_per_atom": 35.38, "density_g_per_cm3": 2.79, "formation_energy_eV_per_atom": -1.974, "band_gap_eV": 5.07, "least_direct_gap_eV": 5.07, "magnetic_order": "none"}, "measured": ["Measured at an unlisted temperature: a = 6.600 Å (Wyckoff, Crystal Structures, volume 1, 1963; COD 9008650). The relaxed volume is 1.5% smaller.", "The calculation began from the structure of COD 9009734 (the Crystallography Open Database).", "That cell is probably in kX units, and so 0.2% too short, which makes its volume 0.6% too small."], "notes_on_the_results": {"notes": ["Relaxed KBr: space group Fm-3m, 2 atoms in the primitive cell, 35.38 Å³ per atom, 2.79 g/cm³", "Neighbours: K has 6 Br at 3.28 Å [KBr₆ octahedron]. Br has 6 K at 3.28 Å.", "Formation energy: −1.974 eV per atom, from bcc K (space group Im-3m) and solid Br₂ (space group Cmce).", "Magnetism: no moments survive from a start with parallel spins.", "Band gap (SCAN): 5.07 eV, direct, at Γ."]}, "run_times": {"this_calculation": ["VASP, SCAN single point (2 atoms, 4×4×4 k-mesh, spin-polarised, light settings): 16 s on 4 vCPUs (Intel Xeon).", "The learned potential PET-OMat, finite-difference Hessian to precondition DFT's relaxation, 2 runs (2 atoms): 9 s each on 4 vCPUs (AMD EPYC).", "VASP, SCAN relaxation, 2 runs (2 atoms): 20 s (4×4×4 k-mesh, 2 steps) and 58 s (7×7×7 k-mesh, 3 steps) on 4 vCPUs (Intel Xeon).", "VASP, SCAN single point with band energies (2 atoms, 5×5×5 k-mesh, bands at 49 k-points): 46 s on 4 vCPUs (Intel Xeon).", "Together these used 11 vCPU-minutes."]}}